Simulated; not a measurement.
{"subject": "A step of wet etching: the Si–O bond of Si(NH₂)₂(OH)–OSiH₃, attacked in water by OH⁻ with N(CH₃)₄⁺, with 3 further water molecules", "context": "The cluster is a free molecule that stands for one site of silicon oxynitride, with no lattice to hold it. The etchant is met in concentrated TMAH. Clusters and etchants are crossed systematically, so this needn't be a workable etch, and one step's rate isn't a film's etch rate.", "cluster_smiles": "N[Si:1](N)(O)[O:2][SiH3]", "etchant_smiles": "[OH-:3].C[N+](C)(C)C", "numbered_atoms": "1 is the centre, 2 leaves it, and 3 or an atom like it attacks. Protons on N, O, S and halogens are free to move, so the names are of the starting forms.", "total_charge": 0, "method": {"search": "A learned potential (OrbMol-v2), with a correction for the solvent that we fitted to DFT, searched at random for the complexes, intermediates and saddles, with protons passing directly or by way of the other molecules. It kept only paths on which the named etchant breaks the named bond, though a water may bind the centre too, and which leave the cluster's other bonds whole. So an attack by another of the molecules, on another bond or on a capping group may be faster. Most of that search ran on a quicker network that we taught to copy the potential, which then refined the lowest. All structures are closed shells, so no path by way of radicals, or of the solid's own electrons and holes, was searched.", "structures_and_vibrations": "B3LYP-D4 in PySCF, in a C-PCM continuum of water with SMD's radii (but at least 2 Å for metals), then converged the lowest candidates, followed each saddle downhill to both its ends by relaxations in short steps, and gave the vibrations, by differences of its forces. Its basis is def2-SVP on H to F, and def2-TZVP on heavier atoms without the main groups' f functions, with diffuse functions on N, chalcogens and halogens. Every structure, vibration and energy here is from DFT or beyond. ", "energies": "Final energies are single points by PySCF, in the def2-TZVPD basis with density fitting, in SMD's continuum of water at 25 °C, with SMD18's radii for Br and I and at least 2 Å for each metal. Elements past Kr have def2's scalar-relativistic core potentials, and there is no other relativity, no spin–orbit coupling and no counterpoise correction. The second continuum is C-PCM, with 1.2 times the van der Waals radii (1.32 Å for H, and at least 2.4 Å for metals) and no surface tensions. The values in a vacuum are on the same structures. There most ions with two or more negative charges don't bind their last electrons, which only the basis holds in. CCSD(T) is a composite estimate of its basis limit in a vacuum, with ωB97M-V's solvation energy added: Hartree–Fock in quadruple zeta, MP2's correlation extrapolated from triple and quadruple zeta (both by PySCF), and Psi4's DLPNO-CCSD(T) less its local MP2 in triple zeta, with its normal cut-offs, but for a tight one on pairs and looser ones on triples. The bases are jun-cc-pV(n+d)Z for H, B to F and Al to Cl, cc-pwCVnZ for the d block, and aug-cc-pwCVnZ less its highest diffuse shell for the heavier p block, with core potentials from Cu on. The d block's outer cores and the heavier p block's d shells are correlated, and other cores are frozen. On 14 small reactions of ours, the local approximation was 0.014 eV (0.6% of their mean size) from canonical CCSD(T) on average, and at most 0.04 eV (3%), and bound every complex a little too weakly.", "charges_and_bond_orders": "Charges, Wiberg's bond orders (both in intrinsic atomic orbitals) and frontier levels are ωB97M-V's in SMD. Atoms are numbered by their lines in that point's own structure, and angles are in degrees.", "free_energies": "A free energy adds to each method's energy the zero-point and thermal terms of a rigid rotor and harmonic oscillator, with Grimme's free-rotor entropy for soft modes, at 1 mol/L. Each state is the lowest arrangement that was found for it, with no symmetry number or entropy of conformers, so values are for one bond. Changes of conformer and of hydrogen bonds, the moves of protons away from an intermediate's centre or within the reactants' and products' complexes, and a metal's uptake of water are all taken to be fast.", "barriers_and_rates": "The barrier is the largest rise in free energy along the path, from the separate reactants, their complex, or any intermediate that is reached before that rise's top. B3LYP-D4, with estimated thermal terms, judges which minima off the path are so reached. But where such a minimum seemed deep enough to raise the barrier, and its way in lay within about 30 kJ/mol of that top, ωB97M-V at 25 °C settles it for all methods. Every method's barrier is along the path that is lowest by ωB97M-V, which needn't be its own lowest. Rates are Eyring's, with no tunnelling or recrossing. The continuum is that of pure water at 25 °C at every temperature, which is a rough stand-in for a hot or concentrated bath, and its own entropy is counted in the energy. Bringing molecules together costs a gas's entropy here, so a barrier from the separate reactants probably grows too fast with temperature, by roughly 15 kJ/mol in 100 K, and these rates give no reliable activation energy."}, "known_errors": "These calculations missed their check against measurements, in every method. On 31 measured rates of molecules in water, ωB97M-V's barriers are 13 kJ/mol (17%) off on average, which is over a hundredfold in rate. It orders 49 of 53 clearly different pairs of molecules' rates rightly, but its differences are about as far off as the measured ones are large. Against 19 etch rates of Si, Ge and their compounds, each taken as one site's barrier, it's 27 kJ/mol (30%) off, and orders only 16 of 21 clear pairs rightly, so it doesn't predict selectivities. Its 22 activation energies are 30 kJ/mol (51%) too low on average. No molecule tested an oxidation, fluoride's attack on Si, or any bond of Si or Ge but Si–O, and nothing tested HfO₂, ZrO₂, a low-k film or any III–V compound but AlN. For Si–O bonds, ωB97M-V's barriers are 13 kJ/mol (19%) too high on average for four methylsiloxanes with H₃O⁺ and OH⁻, but 30 (30%) too low against six etch rates of silica. Water's own path also runs in such a bath, so a barrier above water's doesn't mean that this etchant slows the step. In our own tests, three new searches in place of the one, with an earlier and less thorough way of following them up, moved 102 barriers by 4 kJ/mol (6%) on average, 13 of them by over 10, and by at most 26. Converging and vibrating the structures again in a triple-zeta basis on every atom moved 21 smaller cases' barriers by 1.2 kJ/mol (1.4%) on average, and by at most 4. The forces leave out the grid's response. Adding it, on a finer grid, moved 34 structures' free energies by 0.3 kJ/mol on average (0.4% of a typical barrier), and by at most 3.", "separate_reactants": {"about": "The zero of every level is the cluster alone at 1 mol/L, and the etchant together with its waters at 1 mol/L, each in the continuum. That leaves out the coming together of C₄H₁₂N⁺ and OH⁻ from a dilute bath, whose free energy is +6 kJ/mol by ωB97M-V at 1 mol/L, from three waters round each.", "cluster": {"centre": "Si2", "centre's_charge": 1.85, "centre's_neighbours": [{"atoms": "Si2–O5", "group": "O(Si), which leaves", "length_ang": 1.643, "bond_order": 0.69, "charge": -1.02, "hydrogen_bonds_accepted": 0}, {"atoms": "Si2–N1", "group": "NH₂", "length_ang": 1.702, "bond_order": 0.82, "charge": -1.06, "hydrogen_bonds_accepted": 0, "angle_from_the_leaving_atom": 107}, {"atoms": "Si2–N3", "group": "NH₂", "length_ang": 1.7, "bond_order": 0.83, "charge": -1.06, "hydrogen_bonds_accepted": 0, "angle_from_the_leaving_atom": 117}, {"atoms": "Si2–O4", "group": "OH", "length_ang": 1.658, "bond_order": 0.72, "charge": -0.92, "hydrogen_bonds_accepted": 0, "angle_from_the_leaving_atom": 101}], "highest_filled_eV": -9.888, "lowest_empty_eV": 0.752}, "etchant_with_its_waters": {"molecules": "C₄H₁₂N⁺ + OH⁻ + 3 H₂O", "highest_filled_eV": -9.823}}, "mechanism": "associative: the centre takes a new group, and the bond breaks afterwards", "lowest_path_found": [{"point": "the reactants' complex", "molecules": "Si₂H₇N₂O₂⁻ + C₄H₁₂N⁺ + 4 H₂O", "free_energy_at_25_C_kJ_per_mol": {"ωB97M-V": -2.9, "PBE0-D3(BJ)": -8.4, "r²SCAN-D4": -7.2, "LC-ωPBE-D3(BJ)": -1.3, "ωB97M-V in C-PCM": -2.6}, "energy_without_thermal_terms_by_ωB97M-V_kJ_per_mol": -77.4, "centre": "Si2", "centre's_charge": 1.8, "centre's_neighbours": [{"atoms": "Si2–O5", "group": "O(Si), which leaves", "length_ang": 1.66, "bond_order": 0.66, "charge": -1.02, "hydrogen_bonds_accepted": 0}, {"atoms": "Si2–N1", "group": "NH₂", "length_ang": 1.747, "bond_order": 0.72, "charge": -1.02, "hydrogen_bonds_accepted": 1, "angle_from_the_leaving_atom": 102}, {"atoms": "Si2–N3", "group": "NH₂", "length_ang": 1.75, "bond_order": 0.72, "charge": -1.03, "hydrogen_bonds_accepted": 1, "angle_from_the_leaving_atom": 104}, {"atoms": "Si2–O4", "group": "O", "length_ang": 1.587, "bond_order": 0.98, "charge": -1.07, "hydrogen_bonds_accepted": 2, "angle_from_the_leaving_atom": 116}]}, {"point": "saddle 1", "what": "Between the two ends of its descents, Si2–O7 forms.", "unstable_mode_per_cm": "117i", "that_mode_mostly_changes": ["Si2–O7"], "free_energy_at_25_C_kJ_per_mol": {"ωB97M-V": 44.9, "PBE0-D3(BJ)": 46.7, "r²SCAN-D4": 43.5, "LC-ωPBE-D3(BJ)": 48.6, "ωB97M-V in C-PCM": 40.8}, "energy_without_thermal_terms_by_ωB97M-V_kJ_per_mol": -22.7, "centre": "Si2", "centre's_charge": 1.81, "centre's_neighbours": [{"atoms": "Si2–O5", "group": "O(Si), which leaves", "length_ang": 1.665, "bond_order": 0.67, "charge": -1.02, "hydrogen_bonds_accepted": 0}, {"atoms": "Si2–N1", "group": "NH₂", "length_ang": 1.711, "bond_order": 0.8, "charge": -1.04, "hydrogen_bonds_accepted": 0, "angle_from_the_leaving_atom": 102}, {"atoms": "Si2–N3", "group": "NH₂", "length_ang": 1.737, "bond_order": 0.75, "charge": -1.02, "hydrogen_bonds_accepted": 1, "angle_from_the_leaving_atom": 102}, {"atoms": "Si2–O4", "group": "OH", "length_ang": 1.663, "bond_order": 0.71, "charge": -0.92, "hydrogen_bonds_accepted": 0, "angle_from_the_leaving_atom": 101}, {"atoms": "Si2–O7", "group": "OH", "length_ang": 2.602, "bond_order": 0.14, "charge": -0.93, "hydrogen_bonds_accepted": 2, "angle_from_the_leaving_atom": 176}]}, {"point": "intermediate 1", "what": "an adduct", "molecules": "Si₂H₉N₂O₃⁻ + C₄H₁₂N⁺ + 3 H₂O", "free_energy_at_25_C_kJ_per_mol": {"ωB97M-V": 10.7, "PBE0-D3(BJ)": 13.1, "r²SCAN-D4": 9.1, "LC-ωPBE-D3(BJ)": 15.8, "ωB97M-V in C-PCM": 6.9}, "energy_without_thermal_terms_by_ωB97M-V_kJ_per_mol": -76.4, "centre": "Si2", "centre's_charge": 1.77, "centre's_neighbours": [{"atoms": "Si2–O5", "group": "O(Si), which leaves", "length_ang": 1.779, "bond_order": 0.52, "charge": -1.05, "hydrogen_bonds_accepted": 0}, {"atoms": "Si2–N1", "group": "NH₂", "length_ang": 1.772, "bond_order": 0.71, "charge": -0.99, "hydrogen_bonds_accepted": 1, "angle_from_the_leaving_atom": 89}, {"atoms": "Si2–N3", "group": "NH₂", "length_ang": 1.764, "bond_order": 0.71, "charge": -1.0, "hydrogen_bonds_accepted": 1, "angle_from_the_leaving_atom": 91}, {"atoms": "Si2–O4", "group": "OH", "length_ang": 1.71, "bond_order": 0.66, "charge": -0.92, "hydrogen_bonds_accepted": 0, "angle_from_the_leaving_atom": 90}, {"atoms": "Si2–O13", "group": "OH", "length_ang": 1.812, "bond_order": 0.52, "charge": -0.92, "hydrogen_bonds_accepted": 1, "angle_from_the_leaving_atom": 178}]}, {"point": "saddle 2", "what": "Between the two ends of its descents, Si2–O5 breaks.", "unstable_mode_per_cm": "153i", "that_mode_mostly_changes": ["Si2–O5"], "free_energy_at_25_C_kJ_per_mol": {"ωB97M-V": 36.0, "PBE0-D3(BJ)": 36.5, "r²SCAN-D4": 33.9, "LC-ωPBE-D3(BJ)": 41.4, "ωB97M-V in C-PCM": 36.5}, "energy_without_thermal_terms_by_ωB97M-V_kJ_per_mol": -45.2, "centre": "Si2", "centre's_charge": 1.82, "centre's_neighbours": [{"atoms": "Si2–O5", "group": "O(Si), which leaves", "length_ang": 2.399, "bond_order": 0.19, "charge": -1.08, "hydrogen_bonds_accepted": 1}, {"atoms": "Si2–N1", "group": "NH₂", "length_ang": 1.741, "bond_order": 0.75, "charge": -1.0, "hydrogen_bonds_accepted": 1, "angle_from_the_leaving_atom": 81}, {"atoms": "Si2–N3", "group": "NH₂", "length_ang": 1.734, "bond_order": 0.75, "charge": -1.0, "hydrogen_bonds_accepted": 1, "angle_from_the_leaving_atom": 80}, {"atoms": "Si2–O4", "group": "OH", "length_ang": 1.691, "bond_order": 0.66, "charge": -0.94, "hydrogen_bonds_accepted": 0, "angle_from_the_leaving_atom": 178}, {"atoms": "Si2–O7", "group": "OH", "length_ang": 1.666, "bond_order": 0.72, "charge": -0.9, "hydrogen_bonds_accepted": 0, "angle_from_the_leaving_atom": 83}]}, {"point": "the products' complex", "molecules": "SiH₆N₂O₂ + C₄H₁₂N⁺ + SiH₃O⁻ + 3 H₂O", "free_energy_at_25_C_kJ_per_mol": {"ωB97M-V": -5.5, "PBE0-D3(BJ)": -12.2, "r²SCAN-D4": -14.3, "LC-ωPBE-D3(BJ)": -2.6, "ωB97M-V in C-PCM": -10.6}, "energy_without_thermal_terms_by_ωB97M-V_kJ_per_mol": -82.4, "centre": "Si2", "centre's_charge": 1.85, "centre's_neighbours": [{"atoms": "Si2–O5", "group": "O(Si), which leaves", "length_ang": 3.625, "bond_order": 0, "charge": -1.04, "hydrogen_bonds_accepted": 3}, {"atoms": "Si2–N1", "group": "NH₂", "length_ang": 1.722, "bond_order": 0.77, "charge": -1.03, "hydrogen_bonds_accepted": 1}, {"atoms": "Si2–N3", "group": "NH₂", "length_ang": 1.729, "bond_order": 0.77, "charge": -1.03, "hydrogen_bonds_accepted": 1}, {"atoms": "Si2–O4", "group": "OH", "length_ang": 1.66, "bond_order": 0.72, "charge": -0.92, "hydrogen_bonds_accepted": 0}, {"atoms": "Si2–O7", "group": "OH", "length_ang": 1.627, "bond_order": 0.79, "charge": -0.95, "hydrogen_bonds_accepted": 0}]}], "barrier": {"at_25_C_kJ_per_mol": {"ωB97M-V": 47.8, "PBE0-D3(BJ)": 55.0, "r²SCAN-D4": 50.8, "LC-ωPBE-D3(BJ)": 49.9, "ωB97M-V in C-PCM": 43.5}, "range_over_the_methods_kJ_per_mol": 11.5, "that_range_as_percent_of_ωB97M-V's_barrier": 24, "by_ωB97M-V_it_runs": "from the reactants' complex to saddle 1", "its_parts_by_ωB97M-V_kJ_per_mol": {"energy_in_a_vacuum": 68.9, "the_continuum": -14.2, "zero_point_energy": -7.7, "thermal_enthalpy": -0.2, "minus_T_times_entropy": 1.1}, "the_same_rise_by_the_structures'_B3LYP-D4_kJ_per_mol": 61.3}, "rates": [{"celsius": 25, "barrier_by_ωB97M-V_kJ_per_mol": 47.8, "log10_of_the_rate_per_second_with_1_mol_per_L_of_etchant_with_its_parts_together": {"ωB97M-V": 4.4, "PBE0-D3(BJ)": 3.1, "r²SCAN-D4": 3.9, "LC-ωPBE-D3(BJ)": 4.0, "ωB97M-V in C-PCM": 5.2}}, {"celsius": 80, "barrier_by_ωB97M-V_kJ_per_mol": 56.0, "log10_of_the_rate_per_second_with_1_mol_per_L_of_etchant_with_its_parts_together": {"ωB97M-V": 4.6, "PBE0-D3(BJ)": 4.3, "r²SCAN-D4": 4.8, "LC-ωPBE-D3(BJ)": 4.0, "ωB97M-V in C-PCM": 5.2}}], "net_reaction": {"about": "That bond's reaction with the neutral reagent, between separate molecules in the continuum with no explicit water, each at 1 mol/L but for water, which is pure. Against eight measured equilibria, ωB97M-V's net reactions are 28 kJ/mol (109%) too favourable for the four in which HF replaces a borate's OH, and 6 (47%) off on average for the rest.", "smiles": "N[Si](N)(O)O[SiH3] + O >> N[Si](N)(O)O + O[SiH3]", "free_energy_at_25_C_kJ_per_mol": {"ωB97M-V": 6.2, "PBE0-D3(BJ)": 7.1, "r²SCAN-D4": 6.1, "LC-ωPBE-D3(BJ)": 8.2, "CCSD(T)": 8.4, "ωB97M-V in C-PCM": 6.8}, "energy_without_thermal_terms_by_ωB97M-V_kJ_per_mol": 20.0}, "other_saddles_or_held_points": {"about": "These are the structures' own B3LYP-D4 energies, with no thermal terms, above the reactants' complex. None is on the paths above.", "list": [{"between": ["an adduct", "an adduct"], "is_a_saddle": true, "energy_kJ_per_mol": 26.1, "changing_bonds_ang": ["O–H 1.10", "O–H 1.37"]}, {"between": ["intermediate 1", "an adduct"], "is_a_saddle": true, "energy_kJ_per_mol": 43.4, "changing_bonds_ang": ["N–H 1.36", "O–H 1.17"]}, {"between": ["the products' complex", "an adduct"], "is_a_saddle": true, "energy_kJ_per_mol": 57.9, "changing_bonds_ang": ["Si–O 2.52"]}]}, "starts_in_the_search": 8712, "series": ["Si–OSiH₃, with OH or NH₂ on the centre, in which what changes is the number of NH₂ groups on the centre", "Si(NH₂)₂(OH)–OSiH₃ with each etchant"], "structures_ang": {"the separate cluster": ["N 0.724 0.107 1.628", "Si -0.572 0.125 0.525", "N -0.948 1.754 0.217", "O -1.983 -0.631 0.955", "O -0.111 -0.798 -0.753", "Si 1.092 -1.103 -1.828", "H 1.263 -0.742 1.788", "H 0.705 0.691 2.461", "H -1.824 2.013 -0.232", "H -0.217 2.435 0.027", "H -2.483 -0.242 1.688", "H 0.589 -2.088 -2.815", "H 2.276 -1.665 -1.131", "H 1.488 0.143 -2.530"], "the reactants' complex": ["N 2.250 2.525 -0.973", "Si 1.095 2.143 0.281", "N 0.672 3.472 1.338", "O 1.603 0.914 1.147", "O -0.294 1.882 -0.589", "Si -1.892 2.218 -0.703", "O 2.859 -1.170 0.226", "C -0.892 -1.761 0.646", "N -1.139 -2.279 -0.739", "C -2.565 -2.023 -1.122", "C -0.225 -1.581 -1.702", "C -0.870 -3.753 -0.776", "O 2.894 0.100 -2.298", "O 0.451 0.159 3.358", "O -1.261 2.383 3.119", "H 1.956 3.241 -1.639", "H 3.182 2.777 -0.638", "H 0.336 4.322 0.882", "H 1.397 3.744 2.003", "H 2.383 -0.352 0.593", "H -2.319 1.991 -2.105", "H -2.165 3.630 -0.333", "H -2.681 1.329 0.185", "H 3.735 -1.158 0.636", "H -1.570 -2.275 1.337", "H 0.152 -1.962 0.910", "H -1.081 -0.683 0.654", "H -2.748 -0.944 -1.087", "H -2.728 -2.406 -2.137", "H -3.216 -2.542 -0.408", "H 0.809 -1.796 -1.414", "H -0.414 -0.504 -1.644", "H -0.431 -1.957 -2.711", "H -1.056 -4.115 -1.795", "H 0.176 -3.922 -0.495", "H -1.542 -4.248 -0.066", "H 2.647 0.981 -1.911", "H 2.939 -0.471 -1.500", "H 0.896 0.431 2.487", "H 0.087 -0.723 3.196", "H -0.644 2.841 2.490", "H -0.787 1.542 3.300"], "saddle 1": ["N -1.419 0.009 0.163", "Si -0.706 -0.340 1.679", "N -1.759 -0.737 3.001", "O 0.693 -1.237 1.608", "O -0.121 1.153 2.126", "Si 1.166 1.916 2.787", "O -1.477 -2.691 0.869", "C 2.822 1.674 -2.975", "N 1.820 1.175 -1.979", "C 2.455 0.135 -1.106", "C 0.649 0.574 -2.698", "C 1.347 2.317 -1.130", "O -4.443 -0.399 2.077", "O -0.134 -2.978 -1.354", "O -3.976 -2.506 0.295", "H -1.741 0.963 0.018", "H -2.067 -0.658 -0.244", "H -1.916 -1.730 3.165", "H -1.531 -0.283 3.886", "H 0.468 -2.131 1.294", "H 2.429 1.523 2.115", "H 0.971 3.378 2.629", "H 1.279 1.598 4.234", "H -2.971 -2.600 0.509", "H 2.341 2.435 -3.602", "H 3.669 2.108 -2.430", "H 3.154 0.828 -3.588", "H 2.791 -0.692 -1.741", "H 3.307 0.590 -0.588", "H 1.713 -0.216 -0.381", "H -0.069 0.225 -1.945", "H 0.199 1.345 -3.334", "H 1.010 -0.263 -3.308", "H 0.887 3.068 -1.782", "H 0.613 1.934 -0.413", "H 2.211 2.742 -0.606", "H -1.377 -3.412 1.506", "H -3.528 -0.401 2.456", "H 0.299 -2.120 -1.472", "H -4.387 -1.107 1.394", "H -4.018 -2.304 -0.652", "H -0.652 -2.886 -0.483"], "intermediate 1": ["N -0.708 1.894 -1.608", "Si -1.661 1.929 -0.114", "N -0.919 1.629 1.457", "O -3.337 2.254 -0.222", "O -1.993 0.193 -0.312", "Si -3.307 -0.724 -0.090", "O 1.258 4.311 0.895", "C 1.105 -4.053 0.092", "N 1.164 -2.556 0.055", "C 0.542 -2.064 -1.218", "C 2.593 -2.108 0.118", "C 0.416 -1.997 1.229", "O -1.278 3.683 0.129", "O 1.988 1.320 -1.460", "O 1.875 1.534 1.318", "H -0.989 1.175 -2.273", "H -0.610 2.780 -2.103", "H -0.943 2.402 2.120", "H -1.206 0.773 1.926", "H -3.544 3.181 -0.041", "H -3.952 -0.514 1.239", "H -2.908 -2.158 -0.158", "H -4.356 -0.519 -1.129", "H 0.330 4.108 0.604", "H 0.054 -4.361 0.048", "H 1.566 -4.396 1.026", "H 1.655 -4.444 -0.772", "H 1.108 -2.477 -2.061", "H -0.499 -2.404 -1.249", "H 0.584 -0.970 -1.226", "H 2.614 -1.013 0.095", "H 3.126 -2.521 -0.746", "H 3.032 -2.479 1.052", "H 0.885 -2.371 2.147", "H 0.469 -0.905 1.187", "H -0.626 -2.331 1.168", "H 1.622 3.424 1.100", "H -1.497 4.239 -0.631", "H 2.419 2.106 -1.826", "H 1.002 1.530 -1.492", "H 2.051 1.402 0.359", "H 0.877 1.494 1.370"], "saddle 2": ["N 3.339 -0.482 0.863", "Si 2.383 0.806 0.188", "N 0.966 1.261 1.079", "O 3.409 2.116 0.489", "O 0.933 -1.032 -0.336", "Si 1.072 -2.184 -1.445", "O 2.352 1.020 -1.464", "C -3.854 1.446 -1.719", "N -2.736 0.521 -1.342", "C -2.947 -0.811 -1.995", "C -1.430 1.100 -1.801", "C -2.713 0.347 0.147", "O 0.861 0.211 3.678", "O 0.005 -1.967 2.003", "O 3.566 -0.501 3.647", "H 3.021 -1.425 0.651", "H 0.917 0.655 2.787", "H 0.100 0.831 0.766", "H 0.835 2.270 1.156", "H 3.723 2.200 1.400", "H 1.165 -1.629 -2.837", "H -0.092 -3.125 -1.454", "H 2.291 -3.041 -1.275", "H 0.253 -1.289 2.663", "H -4.800 1.006 -1.381", "H -3.855 1.564 -2.809", "H -3.684 2.413 -1.230", "H -2.958 -0.668 -3.082", "H -3.906 -1.219 -1.654", "H -2.125 -1.476 -1.706", "H -0.626 0.419 -1.502", "H -1.464 1.210 -2.891", "H -1.297 2.077 -1.322", "H -2.545 1.327 0.609", "H -3.678 -0.065 0.463", "H -1.900 -0.340 0.406", "H 4.333 -0.409 0.641", "H 0.353 -1.606 1.138", "H 1.697 0.462 -1.905", "H 1.790 -0.068 3.839", "H 3.758 -1.419 3.889", "H 3.490 -0.507 2.648"], "the products' complex": ["N -0.169 -2.276 1.087", "Si 1.178 -1.376 1.672", "N 2.566 -2.373 1.412", "O 0.908 -0.992 3.264", "O 1.594 0.032 -1.643", "Si 1.568 1.378 -2.527", "O 1.356 0.052 0.913", "C -3.479 2.446 0.390", "N -2.120 1.839 0.557", "C -1.971 1.324 1.957", "C -1.952 0.707 -0.411", "C -1.071 2.877 0.292", "O 1.807 -3.721 -2.572", "O -0.203 -1.950 -1.788", "O 3.465 -1.856 -1.291", "H -0.167 -3.281 1.267", "H 1.001 -3.197 -2.355", "H 2.449 -3.375 1.570", "H 3.424 -2.076 1.880", "H 1.453 -0.296 3.660", "H 2.556 1.347 -3.652", "H 1.888 2.602 -1.727", "H 0.234 1.634 -3.156", "H -0.254 -2.136 -0.820", "H -3.584 3.269 1.107", "H -4.231 1.672 0.584", "H -3.571 2.819 -0.637", "H -2.735 0.558 2.129", "H -2.104 2.162 2.652", "H -0.969 0.895 2.064", "H -2.073 1.097 -1.428", "H -0.951 0.287 -0.282", "H -2.715 -0.051 -0.197", "H -1.208 3.701 1.003", "H -0.086 2.417 0.424", "H -1.189 3.235 -0.738", "H -1.094 -1.909 1.315", "H 0.427 -1.177 -1.821", "H 1.458 0.064 -0.105", "H 2.516 -3.163 -2.178", "H 3.208 -2.100 -0.368", "H 2.838 -1.109 -1.501"]}, "run_times": ["search by a learned potential (OrbMol-v2) plus a model of solvation (42 atoms): 942 s on 32 vCPUs (AMD EPYC).", "convergence of saddles, with the descents to their ends, by B3LYP-D4 in C-PCM water, in PySCF, 6 runs (42 atoms): 1,592 to 2,368 s each on 16 vCPUs (AMD EPYC).", "relaxation of the lowest candidates by B3LYP-D4 in C-PCM water, in PySCF, 4 runs (42 atoms): 975 to 1,333 s each on 16 vCPUs (AMD EPYC, Intel Xeon).", "vibrations by B3LYP-D4 in C-PCM water, in PySCF, 10 runs (42 atoms): 865 to 1,375 s each on 32 vCPUs (AMD EPYC, Intel Xeon).", "def2-TZVPD single points in PySCF, in four functionals in SMD water, and in ωB97M-V also in C-PCM and a vacuum, 7 runs (42 atoms): 1,545 to 2,217 s each on 8 vCPUs (AMD EPYC, Intel Xeon).", "search by a learned potential (OrbMol-v2) plus a model of solvation, 3 runs (11 to 28 atoms): 59 to 2,044 s each on 16 vCPUs (AMD EPYC, Intel Xeon).", "relaxation of the lowest candidates by B3LYP-D4 in C-PCM water, in PySCF, 4 runs (3 to 14 atoms): 17 to 174 s each on 4 vCPUs (AMD EPYC).", "vibrations by B3LYP-D4 in C-PCM water, in PySCF, 2 runs (14 to 28 atoms): 98 to 659 s each on 16 vCPUs (AMD EPYC, Intel Xeon).", "relaxation of the lowest candidates by B3LYP-D4 in C-PCM water, in PySCF (28 atoms): 419 s on 8 vCPUs (AMD EPYC).", "search by a learned potential (OrbMol-v2) plus a model of solvation, 2 runs (3 to 6 atoms): 10 to 18 s each on 4 vCPUs (AMD EPYC).", "vibrations by B3LYP-D4 in C-PCM water, in PySCF, 3 runs (3 to 11 atoms): 7 to 155 s each on 4 vCPUs (AMD EPYC).", "def2-TZVPD single points in PySCF, in four functionals in SMD water, and in ωB97M-V also in C-PCM and a vacuum, 5 runs (3 to 28 atoms): 18 to 758 s each on 4 vCPUs (AMD EPYC)."]}